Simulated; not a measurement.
{"formula": "TiSiTe3", "space_group": "R-3", "property": "magnetic ground state among collinear orders", "method": {"name": "r²SCAN+rVV10", "program": "dft", "known_error": "On insulators without a U in our tests, it told rightly whether a magnet has a net moment or is an antiferromagnet in 124 of 135, missed measured ordered moments by 0.4 μB on average, and gave an order to 9 of 22 that really have none. Its competing phases and elements may have used one too. Put on one zero, their energies agreed within 0.13 meV per atom in nine of ten, but about one magnetic run in fifty ended in another state."}, "notes": ["The moments are spins alone, and a site's is that within a sphere whose radius is about 0.4 of its atom's shortest bond.", "The values with spin–orbit coupling rest on a further run, with no atom moved and the spins started along c. All the others leave it out.", "Without a U, the gap in r²SCAN+rVV10 of a compound with moments on an open d shell can be several times too narrow."], "caution": "Some of these results are doubtful; see the notes after them.", "values": {"magnetic_order": "antiferromagnetic", "kind_of_order_is_decided_in_this_method": false, "net_moment_μB_per_formula_unit": 0.0, "site_moments_μB": {"Ti": [0.82, -0.82]}, "with_spin_orbit": {"sizes_of_spin_moments_μB": {"Ti": 0.82}}, "without_it_on_the_same_k_points": {"sizes_of_spin_moments_μB": {"Ti": 0.82}}, "list_of_orders": [{"order": "the ground state's order (spins opposed in 1/3 of the Ti–Ti pairs at 3.97 Å and all at 6.99 Å)", "energy_meV_per_magnetic_atom": -43}, {"order": "spins opposed in 1/3 of the Ti–Ti pairs at 3.97 Å and none at 6.99 Å", "energy_meV_per_magnetic_atom": -30}, {"order": "spins opposed in 2/3 of the Ti–Ti pairs at 3.97 Å and all at 6.99 Å", "energy_meV_per_magnetic_atom": -24}, {"order": "spins opposed in 2/3 of the Ti–Ti pairs at 3.97 Å and none at 6.99 Å", "energy_meV_per_magnetic_atom": -23}, {"order": "parallel spins", "energy_meV_per_magnetic_atom": 0}, {"order": "spins opposed in all of the Ti–Ti pairs at 3.97 Å and none at 6.99 Å", "energy_meV_per_magnetic_atom": 38}]}, "structure": {"cell": {"a": 6.86, "c": 21.079}, "sites": [["Ti", "6c", 0, 0, 0.1662], ["Si", "6c", 0, 0, 0.4458], ["Te", "18f", 0.0011, 0.3542, 0.4147]], "relaxed_in": "r²SCAN+rVV10", "starting_structure": "a calculated one from the Alexandria database"}, "ground_state": {"method": "r²SCAN+rVV10", "program": "dft", "energy_above_hull_meV_per_atom": 31}, "notes_on_the_results": {"notes": ["By their coarse meshes of k-points, the list's energies can be several meV off.", "The magnetic order is undecided, since the states that were compared may fill their orbitals differently. The values are for the one that ends lowest. Spins are opposed in 1/3 of the Ti–Ti pairs at 3.96 Å. The spins form (012) layers 1.7 to 3.4 Å apart, two up and two down.", "This is the lowest state found from 13 collinear starts. The list's distances and energies, per Ti, are from rougher runs with fewer k-points, on the structure to which parallel spins first relaxed. With the two compared states relaxed and with the full k-points, this state lies 22 meV per Ti below parallel spins. The list leaves out further states, from +1.7 up. In the list, the states at −30, −24, −23, 0 and +38 are metals.", "The starting structure's symmetry leaves electrons in a partly filled degenerate level, which this order's lower symmetry splits. Parallel spins weren't found with it split alike, so the difference between the two isn't a coupling of spins alone.", "In its magnetic order, a distortion strains the crystal by up to 0.7% and shifts atoms by up to 0.06 Å, which is averaged out in the structure that is given. Before that averaging, Ti has 6 Te (2 at 2.83 and 4 at 2.87 Å)."]}}